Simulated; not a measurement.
{"formula": "Ca2Pd5Au4", "space_group": "Fmmm", "property": "plasma frequency and Fermi velocity", "method": {"name": "r²SCAN", "program": "The DFT code and BoltzTraP2 26.3.1", "known_error": "In our tests on 28 metals, its plasma frequencies missed the measured ones by 13% in the median and were mostly too high, most of all in the magnets Fe and FeSn, at 1.7 and 2.6 times the measured."}, "notes": ["BoltzTraP2 interpolated the bands from 1151 irreducible k-points. The sums over the Fermi surface are at 300 K, without spin–orbit coupling. The plasma frequency is Drude's, unscreened. All electrons are taken to have one mean free path λ, which isn't calculated. Correlations that make electrons heavier are left out."], "structure": {"cell": {"a": 5.463, "b": 9.123, "c": 17.69}, "sites": [["Ca", "8i", 0, 0, 0.374], ["Pd", "4a", 0, 0, 0], ["Pd", "8e", 0.25, 0.25, 0], ["Pd", "8f", 0.25, 0.25, 0.25], ["Au", "16m", 0, 0.1629, 0.1282]], "relaxed_in": "r²SCAN", "starting_structure": "a calculated one from the Alexandria database"}, "values": {"plasma_frequency_eV": 3.99, "rms_fermi_velocity_1e5_m_per_s": 5.47, "resistivity_times_mean_free_path_1e-16_ohm_m2": 18.2, "lowest_plasma_frequency_eV": 3.13, "highest_plasma_frequency_eV": 4.92, "resistivity_times_mean_free_path_along_best_axis_1e-16_ohm_m2": 13.2, "resistivity_times_mean_free_path_along_worst_axis_1e-16_ohm_m2": 25.5}, "ground_state": {"method": "r²SCAN", "program": "dft", "energy_above_hull_meV_per_atom": 96, "magnetic_order": "none"}, "notes_on_the_results": {"notes": ["The plasma frequency is 4.92 eV along c, 3.72 along a and 3.13 along b, with a root mean square of 3.99. On their own k-mesh, these sums have 0.41 states per eV and atom at the Fermi level.", "The resistivity times λ is 13.2 × 10⁻¹⁶ Ω m² along c, 20.3 along a and 25.5 along b, with a harmonic mean of 18.2."]}, "run_times": {"this_property": ["r²SCAN single point with band energies, 8 runs (11 atoms, 240 k-points): from 13 s (bands at 72 k-points) to 69 s (bands at 576 k-points) on 16 vCPUs (Intel Xeon), summing to 5.7 min.", "BoltzTraP2, band interpolation and Boltzmann transport, 4 runs (11 atoms): from 6 s (7 bands, 72 irreducible k-points) to 12 s (8 bands, 1,151 irreducible k-points) on 4 vCPUs (Intel Xeon), summing to 35 s.", "Together these used 94 vCPU-minutes."]}}